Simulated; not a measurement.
{"formula": "NaAgPbCl4", "space_group": "Imma", "property": "orbital make-up of the electronic states", "method": {"name": "r²SCAN+rVV10, with Löwdin's projections of the states", "program": "our DFT code", "known_error": "In our tests on 61 crystals, our DFT code and VASP agreed within 0.05 eV on a centre and 1 point on a share nine times in ten, but another choice of orbitals often changes a share by 10 to 60% of itself, and typically moves a centre by 0.1 eV, or by 0.3 for an early metal's d and 0.7 for a metal's p."}, "notes": ["Our DFT code projects the states on free atoms' orbitals, made orthogonal by Löwdin's method, and our own script averages over energy, so counts and shares are approximate.", "A shell's centre is the mean energy of the middle 80% of its filled states, over all its element's atoms, and its marks are the means around their 10% and 90% points. Its count includes its share of the bonds, so a formally empty shell has one too.", "Energies are from the valence-band top, and states are counted down to −12 eV, or −17 for Pb 6s, Pb 6p and Cl 3p. A shell may have gaps between its marks, so its centre is a mean and needn't be a level. Weight in a distant band can pull a mark far out, and the centre too.", "The shares of the highest filled and the lowest empty state are means over any states that are degenerate with them. Those within 0.3 eV can differ, since a flatter band nearby can outweigh that state.", "The rest of the states lies in shells that aren't named, such as most elements' outer s, or in no orbital, as between the atoms. Most metals' empty p shells aren't projected on, so their neighbours' counts and shares take in part of that weight.", "These states are calculated without spin–orbit coupling, which would split Pb 6p.", "The remaining notes are on the crystal's structure and ground state.", "r²SCAN+rVV10 puts Cu's and Ag's filled d levels too high, so such a compound's gap is typically 1 to 2 eV too narrow, and can close.", "With spin–orbit coupling a gap in r²SCAN+rVV10 is usually too narrow, so it needn't be nearer the real one than the gap without."], "structure": {"cell": {"a": 7.91, "b": 8.494, "c": 11.267}, "sites": [["Na", "4c", 0.25, 0.25, 0.25], ["Ag", "4e", 0, 0.25, 0.6575], ["Pb", "4a", 0, 0, 0], ["Cl", "8h", 0, 0.023, 0.2535], ["Cl", "8i", 0.2491, 0.25, 0.0009]], "relaxed_in": "r²SCAN+rVV10", "starting_structure": "a calculated one from the Alexandria database"}, "values": {"filled_shells": {"Ag 4d": {"electrons_per_atom": 9.9, "centre_eV": -1.55, "lower_mark_eV": -3.2, "upper_mark_eV": -0.4}, "Pb 6s": {"electrons_per_atom": 2.0, "centre_eV": -6.23, "lower_mark_eV": -7.8, "upper_mark_eV": -0.6}, "Pb 6p": {"electrons_per_atom": 1.3, "centre_eV": null, "lower_mark_eV": null, "upper_mark_eV": -1.9}, "Cl 3p": {"electrons_per_atom": 5.6, "centre_eV": -2.34, "lower_mark_eV": -3.6, "upper_mark_eV": -0.7}}, "shares_within_0.3_eV_of_the_valence_band_top_percent": {"Cl 3p": 54, "Ag 4d": 35, "Pb 6s": 8, "the rest": 2}, "shares_within_0.3_eV_of_the_conduction_band_bottom_percent": {"Pb 6p": 66, "Cl 3p": 7, "the rest": 26}, "shares_of_the_highest_filled_state_percent": {"Cl 3p": 57, "Ag 4d": 30, "Pb 6s": 11, "the rest": 1}, "shares_of_the_lowest_empty_state_percent": {"Pb 6p": 66, "Cl 3p": 6, "the rest": 28}}, "ground_state": {"method": "r²SCAN+rVV10", "program": "our DFT code", "energy_above_hull_meV_per_atom": 62, "magnetic_order": "none"}, "notes_on_the_results": {"notes": ["Part of Pb 6p lies far down, among the s bands, which pull its lower mark down to −14.6 eV, and can pull its centre too, which comes out at −4.71 eV, so neither is given as a value."]}, "run_times": {"this_property": ["Our DFT code, r²SCAN+rVV10 single point with density of states (14 atoms, 4×4×4 k-mesh, 9×9×9 k-mesh for the density of states): 42 s on 16 vCPUs (Intel Xeon)."]}}